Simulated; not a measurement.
{"material": "amorphous AlBO₃ on GaN", "family": "amorphous insulators on GaN and silicon carbide", "design": {"channel": "GaN", "host": "Al", "guest": "B", "share": 0.5, "nitrogen": 0}, "what": "band alignment of amorphous AlBO₃ on GaN(0001)", "method": "The line-up is the mean of 10 stacks in r²SCAN, and the insulator's edges are the median of 6 vibrating cells in dielectric-dependent PBE0. All were quenched with the learned potential PET-MAD. The channel's edges are HSE06's, with spin–orbit coupling. The code is our DFT code, but for the channel's lattice and spin–orbit shift and the permittivity, which are VASP's. The interfaces are abrupt, with no interlayer. A stack has a gap if r²SCAN gives it over 0.3 eV at its one k-point. The others are averaged in, and the barriers are unsound if they are the majority. The optical permittivity is from r²SCAN in VASP.", "check_against_measurements": {"summary": "Barriers for holes were compared with 18 photoemission values from three groups, mostly of simple oxides on GaN. A change of insulator within one group's values was 0.63 eV off, against 1.03 eV for predicting no change, but among the metal oxides alone it was hardly better than predicting no change. Barriers for electrons failed the same check (1.6 eV off, no better than no change), and oxynitrides, the interface's own dipole and the other properties are unchecked.", "properties": {"barrier for holes": {"bar": "missed, with an error in a change of 0.63 eV, where 0.5 was allowed and predicting no change gives 1.03", "least_change_taken_as_resolved": "0.65 eV"}}, "failed": {"barrier for electrons": "an error in a change of 1.63 eV, against a bar of 0.50 and 1.60 for predicting no change"}}, "known_limit": "Against 12 measured cases on GaN and SiC, ten of this method's conduction edges were within about 0.8 eV, as often high as low. MgO's was about 3 eV too low, and that of an oxide of Al and Ti 1.5 eV too high. So a change in the barrier for electrons between insulators was no better than predicting none.", "caveats": ["By our own rule, a cell is partly crystallised if its cations' strongest Bragg peak is over half a perfect crystal's. Glassy ones have 0.15 to 0.4 of it, and some lie between.", "The hybrid's gaps of these glasses can miss those of real films by about 2 eV either way. Silica's is 9.9 eV against a measured 8.9 (Afanas'ev and Stesmans, 2000), and MgO's barriers on GaN are 2.3 eV for holes and 0.1 for electrons, against a measured 1.2 and 2.8 (Supardan and colleagues, 2019)."], "against_photoemission": "This very pair wasn't compared. In the check's Al₂O₃ on GaN, the insulator's conduction edge over the channel's valence edge is 0.13 eV above the median of 3 series of measurements (whose values span 0.8 eV), and the barrier for holes is within 0.1 eV of the median of 2 series of measurements (whose values span 0.8 eV). In the check's Al₀.₆₄Ti₀.₃₆O₁.₆₈ on GaN, the insulator's conduction edge over the channel's valence edge is 1.55 eV above one group's measured value, and the barrier for holes is 0.66 eV above one group's measured value. This design may miss by another amount.", "percent_of_stacks_with_a_gap": 100.0, "channel_gap_ev": 3.154, "values": {"electron_barrier_ev": 3.59, "hole_barrier_ev": 1.738, "insulator_gap_ev": 8.482, "density_g_cm3": 2.265, "optical_permittivity": 2.307}, "standard_errors_of_sampling": {"electron_barrier_ev": 0.135, "hole_barrier_ev": 0.133, "insulator_gap_ev": 0.072, "density_g_cm3": 0.03, "optical_permittivity": 0.025}, "partly_crystallised_but_counted_with_the_rest": {"stacks": "0 of 10", "cells_of_the_glass": "0 of 6"}, "definitions": "The barrier for holes is the channel's valence edge less the insulator's, and that for electrons is the insulator's conduction edge less the channel's. By our own rule, the glass's valence edge passes over one filled level for every 20 anions, which in oxides usually puts it 0.2 to 0.7 eV under the highest, and with nitrogen can put it further. Its conduction edge passes over up to as many empty levels that are spread over fewer than ten atoms.", "run_times": ["r²SCAN and HSE06 on the channel's crystal in our DFT code (4 atoms): 11 s on 16 vCPUs (Intel Xeon).", "melt, quench and vibrations of the glass with PET-MAD, 6 runs (130 atoms): 977 to 2,703 s each on 4 vCPUs (AMD EPYC, Intel Xeon).", "r²SCAN relaxation of the glass in our DFT code, 6 runs (130 atoms): 220 to 573 s each on 16 vCPUs (AMD EPYC, Intel Xeon).", "levels of the glass in our DFT code, once with HSE06 and twice with dielectric-dependent PBE0, 6 runs (130 atoms): 246 to 554 s each on 16 vCPUs (AMD EPYC, Intel Xeon).", "melt and quench of the insulator on the channel with PET-MAD, 10 runs (312 atoms): 1,243 to 1,884 s each on 16 vCPUs (AMD EPYC).", "r²SCAN relaxation of the stack in our DFT code, 10 runs (402 atoms): 347 to 809 s each on 16 vCPUs (AMD EPYC, Intel Xeon)."]}